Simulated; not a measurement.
{"formula": "LaInGa2", "space_group": "P4/mmm", "property": "plasma frequency and Fermi velocity", "method": {"name": "r²SCAN", "program": "The DFT code and BoltzTraP2 26.3.1", "known_error": "In our tests on 28 metals, its plasma frequencies missed the measured ones by 13% in the median and were mostly too high, most of all in the magnets Fe and FeSn, at 1.7 and 2.6 times the measured."}, "notes": ["BoltzTraP2 interpolated the bands from 9933 irreducible k-points. The sums over the Fermi surface are at 300 K, without spin–orbit coupling. The plasma frequency is Drude's, unscreened. All electrons are taken to have one mean free path λ, which isn't calculated. Correlations that make electrons heavier are left out."], "structure": {"cell": {"a": 4.646, "c": 4.394}, "sites": [["La", "1a", 0, 0, 0], ["In", "1c", 0.5, 0.5, 0], ["Ga", "2e", 0, 0.5, 0.5]], "relaxed_in": "r²SCAN", "starting_structure": "a calculated one from the Alexandria database"}, "values": {"plasma_frequency_eV": 5.8, "rms_fermi_velocity_1e5_m_per_s": 8.31, "resistivity_times_mean_free_path_1e-16_ohm_m2": 12.8, "lowest_plasma_frequency_eV": 5.45, "highest_plasma_frequency_eV": 6.46, "resistivity_times_mean_free_path_along_best_axis_1e-16_ohm_m2": 10.3, "resistivity_times_mean_free_path_along_worst_axis_1e-16_ohm_m2": 14.6}, "ground_state": {"method": "r²SCAN", "program": "dft", "energy_above_hull_meV_per_atom": 158, "magnetic_order": "none"}, "notes_on_the_results": {"notes": ["The plasma frequency is 5.45 eV in the ab plane and 6.46 along c, with a root mean square of 5.80. On their own k-mesh, these sums have 0.44 states per eV and atom at the Fermi level.", "The resistivity times λ is 14.6 × 10⁻¹⁶ Ω m² in the ab plane and 10.3 along c, with a harmonic mean of 12.8."]}, "run_times": {"this_property": ["r²SCAN single point with band energies, 8 runs (4 atoms, 432 k-points): from 7 s (bands at 84 k-points) to 20 s (bands at 320 k-points) on 4 vCPUs, summing to 1.9 min.", "r²SCAN single point with band energies, 5 runs (4 atoms, 432 k-points): from 10 s (bands at 1,320 k-points) to 20 s (bands at 3,311 k-points) on 16 vCPUs (AMD EPYC), summing to 80 s.", "BoltzTraP2, band interpolation and Boltzmann transport, 4 runs (4 atoms, 3 bands): from 7 s (84 irreducible k-points) to 16 s (1,320 irreducible k-points) on 4 vCPUs (AMD EPYC), summing to 38 s.", "BoltzTraP2, band interpolation and Boltzmann transport, 2 runs (4 atoms, 3 bands): 82 s (3,586 irreducible k-points) and 11 min (9,933 irreducible k-points) on 32 vCPUs (AMD EPYC).", "Together these used 6.9 vCPU-hours."]}}